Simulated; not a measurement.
{"formula": "La2AgGa", "space_group": "Fm-3m", "property": "orbital make-up of the electronic states", "method": {"name": "r²SCAN, with Löwdin's projections of the states", "program": "our DFT code", "known_error": "In our tests on 61 crystals, our DFT code and VASP agreed within 0.05 eV on a centre and 1 point on a share nine times in ten, but another choice of orbitals often changes a share by 10 to 60% of itself, and typically moves a centre by 0.1 eV, or by 0.3 for an early metal's d and 0.7 for a metal's p."}, "notes": ["Our DFT code projects the states on free atoms' orbitals, made orthogonal by Löwdin's method, and our own script averages over energy, so counts and shares are approximate.", "A shell's centre is the mean energy of the middle 80% of its filled states, over all its element's atoms, and its marks are the means around their 10% and 90% points. Its count includes its share of the bonds, so a formally empty shell has one too.", "Energies are from the Fermi level, and states are counted down to −12 eV, or −17 for La 5d, Ga 4s and Ga 4p. A shell may have gaps between its marks, so its centre is a mean and needn't be a level. Weight in a distant band can pull a mark far out, and the centre too.", "Densities of states are of both spins, and are converged to about 5%, except beside narrow peaks and in dips. Those at the Fermi level are averaged over about 0.1 eV, so beside a steep edge they take in its tail.", "The rest of the states lies in shells that aren't named, such as most elements' outer s, or in no orbital, as between the atoms. Most metals' empty p shells aren't projected on, so their neighbours' counts and shares take in part of that weight.", "The d shell of La is wide enough to take in part of the neighbours' states, so its weight in the filled states and at the Fermi level can be too high.", "The f shell of La is empty in the free atom, so its count is mixed in from other states, and its weight in the filled states and at the Fermi level depends much on the projection."], "caution": "The crystal's structure or ground state is in some doubt; see the notes after the results.", "structure": {"cell": {"a": 7.61}, "sites": [["La", "8c", 0.25, 0.25, 0.25], ["Ag", "4a", 0, 0, 0], ["Ga", "4b", 0.5, 0.5, 0.5]], "relaxed_in": "r²SCAN", "starting_structure": "a calculated one from the Materials Project"}, "values": {"filled_shells": {"La 5d": {"electrons_per_atom": 2.1, "centre_eV": -1.81, "lower_mark_eV": -5.3, "upper_mark_eV": -0.2}, "La 4f": {"electrons_per_atom": 0.2, "centre_eV": -1.18, "lower_mark_eV": -4.6, "upper_mark_eV": -0.2}, "Ag 4d": {"electrons_per_atom": 9.7, "centre_eV": -5.0, "lower_mark_eV": -5.1, "upper_mark_eV": -4.8}, "Ga 4s": {"electrons_per_atom": 1.3, "centre_eV": -5.77, "lower_mark_eV": -6.3, "upper_mark_eV": -3.9}, "Ga 4p": {"electrons_per_atom": 2.3, "centre_eV": -1.16, "lower_mark_eV": -3.0, "upper_mark_eV": -0.2}}, "states_at_the_fermi_level_per_eV_per_atom": 0.8, "mean_states_per_eV_per_atom_in_ranges_from_the_fermi_level": {"−1.5 to 0 eV": 0.83, "−0.3 to 0 eV": 0.8, "0 to 0.3 eV": 0.84, "0 to 1.5 eV": 1.09}, "shares_at_the_fermi_level_percent": {"La 5d": 65, "Ga 4p": 20, "La 4f": 5, "Ag 4d": 3, "Ga 4s": 1, "the rest": 6}, "states_at_the_fermi_level_per_eV_per_atom_of_its_element": {"La 5d": 1.04, "La 4f": 0.082, "Ag 4d": 0.095, "Ga 4s": 0.032, "Ga 4p": 0.63}}, "ground_state": {"method": "r²SCAN", "program": "our DFT code", "energy_above_hull_meV_per_atom": 25, "magnetic_order": "ferromagnetic", "kind_of_order_is_decided_in_this_method": false}, "notes_on_the_results": {"notes": ["Within 1.5 eV of the Fermi level the density of states, per eV and atom and averaged over about 0.1 eV, is highest (1.90) at the upper end of that range. Within 1.5 eV of the Fermi level it is lowest (0.48) at +0.65 eV.", "The remaining notes are on the crystal's structure and ground state.", "DFT often gives a metal weak moments that the real one lacks, so this one's may not be real."]}, "run_times": {"this_property": ["Our DFT code, r²SCAN single point with density of states (4 atoms, 8×8×8 k-mesh, 15×15×15 k-mesh for the density of states, spin-polarised): 21 s on 4 vCPUs (AMD EPYC)."]}}